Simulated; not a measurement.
{"title": "A matched pair for the selective deposition of SiGe or Ge: GeCl₄, with no inhibitor, on bare Si and on Si₂N₂O", "precursor": "GeCl₄ [germanium tetrachloride]", "series": ["Selective deposition: each precursor, with no inhibitor, on two surfaces. The first is bare Si(100), with buckled dimers (p(2×2)), and the second is amorphous Si₂N₂O with 1.7 NH₂, 3.4 OH and 3.4 NH per nm²", "Selective deposition: GeCl₄ [germanium tetrachloride], with no inhibitor, on two surfaces. The first is bare Si(100), with buckled dimers (p(2×2)), and the second is each member in turn"], "method": "Plane-wave PAW DFT, on periodic slabs. Learned potentials quenched any glass and proposed the poses and paths, and r²SCAN+rVV10 refined the lowest, so it gives the structures, bond lengths and charges. The other functionals' energies are single points on those structures, with hybrids only where the slab has a gap. A lower pose or path may exist, and only a few sorts of first reaction were searched.", "known_errors": "Such calculations failed our test of whether they predict a measured selectivity. A kinetic rule, which we fixed beforehand, turned their energies into a call of growth on one surface, on the other, or with no selectivity. It was right for 22 of 50 published cases (44%), where always saying “no selectivity” is right for 25. Of the 25 selective cases it got 6 and had 3 backwards, and it called 9 of the other 25 selective. Where all the functionals agreed it was right for 19 of 38. On 24 further cases it got 11, as does that same guess. This tests the slabs, the energies and that rule together, and says nothing of any one energy's accuracy. The simpler comparisons of rates that are given here weren't tested themselves, and neither they nor the methods' agreement should be read as a forecast of whether or where a film grows. Each surface is one small, ideal patch, which is taken to stay as it is. A rate is that of the most reactive site that was found, however scarce, so a face with few such sites can seem as reactive as one with many. Steps, grain boundaries, dirt, later reactions, the precursor's decomposition in the gas and the growth of nuclei are left out, so a ratio of first steps' rates isn't a film's selectivity. This method's transition states missed our check against measurements: r²SCAN+rVV10 put 18 of 19, mostly of small molecules on silicon and metals, lower against the gas than experiments do, and was off by 0.38 eV on average (76% of their mean size, or 3.7 decades in a rate at 250 °C), and rev-vdW-DF2 by 0.30 eV (59%). A second check judged r²SCAN+rVV10's mean errors by pass marks that we fixed beforehand. Its measurements are mostly of small molecules, and its desorptions mostly of weakly bound ones, near 200 K. The 55 free-energy barriers to desorption from metals were 22% off, mostly too high, which passes, but is no better than guessing one value for all (rev-vdW-DF2 was 30% off, mostly too low, and misses). Without Au and Ag r²SCAN+rVV10's error is 32%, which would miss. The 31 on bare oxides and graphite were 18% off, which passes (rev-vdW-DF2 was 29% off, and misses). The 20 prefactors of desorption were 1.5 decades off, mostly too high, which only just passes, but is no better than guessing one value for all. The 16 free-energy barriers to a first reaction on metals were 26% off, mostly too low, which misses (rev-vdW-DF2 was 26% off, mostly too low, and misses). The 14 free-energy barriers to a layer's decomposition on metals were 51% off, mostly too high, which misses, and is no better than guessing one value for all (rev-vdW-DF2 was 50% off, and misses). The worst was four times too high, in a perfect layer that left its fragments no free site, and 3 more layers gave no value. The 10 chances that a precursor reacts at a collision were 4.2 decades off, too high in 8, which misses, and is no better than guessing one value for all (rev-vdW-DF2 was 4.0 decades off, too high in 8, and misses). About half of those references are our estimates from the dose that saturates a face, whereas the calculation is for its best site. The 12 chances that H₂ or CH₄ reacts at a collision with a metal were 1.6 decades off, too high in 12, which passes (rev-vdW-DF2 was 1.0 decades off, too high in 10, and passes). The 43 full layers' densities were 27% off, which misses. On metals the outcome was right for 42 of 43 molecules that react on heating, and 18 of 27 that leave whole, which misses. Another 5 of its slowest cases hadn't ended. No rate was checked for a precursor of Mo, Ru or Hf, on a native oxide, or for any precursor on a layer. The Si₂N₂O slab isn't in its lowest form. The values here count from the slab as it was prepared, unless they say otherwise.", "definitions": "Energies are electronic ones, in eV, with no zero-point term. A binding energy, a top and a reaction energy count from the surface and the molecule apart, and are negative where they lie lower. A reaction's top is its highest saddle, or what stands in for one, and its products may lie higher still. Its barrier is that top above the whole molecule's bound state, as it's given. No barrier was searched between that state and the gas or a path's start, so the desorption barrier is taken as the binding's size. A reaction's values are those of the site where its path was followed, and its product may lie lower at another. A table of the fastest reaction's rates takes each method's own fastest at each temperature. Where an earlier saddle is given, though, it does lie between the gas and the bound state, and the top is the highest after it. A star marks what is bound to the surface, and ·H a molecule or ligand that has taken up a hydrogen.", "rates": {"about": "Rates are by transition-state theory, from each named method's energies on r²SCAN+rVV10's structures, with a value for each temperature. The spread is the range of the methods' logarithms. rev-vdW-DF2 and optB88-vdW are close kin, so their agreement shows little. Gases are ideal, with their translation, rigid rotation, symmetry number and spin. Calculated vibrations are r²SCAN+rVV10's harmonic ones, of the whole molecule and of the surface's light atoms that it engages. A small imaginary one counts as real, and any under 50 cm⁻¹ is raised to that. Estimated vibrations come from a rule of ours, which turns a gas's rigid motions into soft vibrations and is fitted to calculated ones, so their prefactors are only typical ones. On 919 calculated states, most of them outside that fit, it misses the free energy's thermal part by 12% on average (about 13-fold in a rate at 280 °C), and by far more with bulky ligands, so it's shifted to match a like calculated state where there is one. Every site is taken to cover 0.2 nm², to match the calculated one, to ignore its neighbours and to trap each molecule that strikes it while it's empty. Desorption follows from that by detailed balance. Where an earlier saddle lies between the gas and the bound molecule, desorption has to cross that too. “At once” marks a constant over kT/h, about 10¹³ s⁻¹, where this theory fails and no spread is given. A reaction's rate is how fast an unreacted site is converted for good, if that were its only reaction. A product can fall back until its by-product leaves, or until a further step uses it up, which is assumed to take a second. Only the time that a site spends unreacted is counted, so a rate can exceed that step's. The rate includes the wait for a molecule, so it can't exceed the collisions, and methods that all reach that limit may still differ on the barrier. Tunnelling, other conformers and a weakly bound molecule's free gliding are left out, so the spread isn't the whole error. These are single steps on an ideal face, and not rates of growth.", "celsius": [400, 500, 600], "pressures_Pa": {"precursor": 10}}, "surfaces": {"bare Si": {"is": "bare Si(100), with buckled dimers (p(2×2))", "note": "The p(2×2) buckling stands in for the real face's closely related c(4×2).", "slab's_band_edges_from_the_vacuum_eV": {"r²SCAN+rVV10": {"highest_filled": -5.35, "lowest_empty": -4.9}, "HSE06-D3(BJ)": {"highest_filled": -5.51, "lowest_empty": -4.7}}}, "Si₂N₂O": {"is": "amorphous Si₂N₂O with 1.7 NH₂, 3.4 OH and 3.4 NH per nm²", "note": "This is one patch of 1.2 nm² of one glass, whose sites differ from each other and from other patches'. Its top has tetrahedra that share an edge, which may be unusually reactive.", "slab's_band_edges_from_the_vacuum_eV": {"r²SCAN+rVV10": {"highest_filled": -5.58, "lowest_empty": -1.13}, "HSE06-D3(BJ)": {"highest_filled": -6.24, "lowest_empty": -1.03}}}}, "precursor_on_the_clean_surfaces": {"bare Si": {"cell": "1.18 nm², 72 atoms before the gas, 2×2 k-points and 510 eV", "doubts": ["Scissions were searched for within a row of dimers. One across the trough between two rows is given only if a pose fell that way, and its top might be lower, as one molecule's was by 0.25 eV.", "Some of these results are doubtful; see the notes after them."], "whole_molecule": {"held_by": "no bond or hydrogen bond, going by distances", "shortest_distances_Å": {"its Cl to the face's Si": 3.1}, "binding_energy_eV": {"r²SCAN+rVV10": -0.45, "rev-vdW-DF2": -0.46, "optB88-vdW": -0.59, "HSE06-D3(BJ)": -0.65, "spread": "0.20 eV (44%)"}, "vibrations": "calculated", "desorption": {"log10_rate_constant_per_second": {"r²SCAN+rVV10": [13.1, "at once", "at once"], "rev-vdW-DF2": [13.0, "at once", "at once"], "optB88-vdW": [12.1, 12.5, 12.8], "HSE06-D3(BJ)": [11.6, 12.1, 12.5], "spread": [1.5, null, null]}}}, "fastest_reaction_by_r²SCAN+rVV10_at_500_C": {"equation": "GeCl₄ → GeCl₃* + Cl*", "doubts": ["Some of these results are doubtful; see the notes after them."], "sort": "scission of its Ge–Cl bond", "lengths_at_its_top_Å": {"Ge–Cl, parting": 2.23, "Ge–Si, forming": 3.54, "Cl–Si, forming": 2.45}, "barrier_eV": {"r²SCAN+rVV10": 0.09, "rev-vdW-DF2": 0.09, "optB88-vdW": 0.11, "HSE06-D3(BJ)": 0.12, "spread": "0.03 eV"}, "top_eV": {"r²SCAN+rVV10": -0.36, "rev-vdW-DF2": -0.38, "optB88-vdW": -0.48, "HSE06-D3(BJ)": -0.53, "spread": "0.17 eV (47%)"}, "reaction_energy_eV": {"r²SCAN+rVV10": -3.24, "rev-vdW-DF2": -3.09, "optB88-vdW": -3.28, "HSE06-D3(BJ)": -3.44, "spread": "0.35 eV (11%)"}, "vibrations": "calculated", "log10_prefactor_per_second_at_500_C": 12.3, "notes_on_the_results": {"doubts": ["Another proposed path, which might be lower, came to nothing in DFT."]}}, "log10_rate_of_the_fastest_reaction_per_site_per_second": {"r²SCAN+rVV10": [2.7, 2.4, 2.3], "rev-vdW-DF2": [2.7, 2.5, 2.3], "optB88-vdW": [3.5, 3.2, 2.9], "HSE06-D3(BJ)": [3.7, 3.4, 3.2], "spread": [1.0, 1.0, 0.9]}, "notes_on_the_results": {"doubts": ["The search for poses also met a reacted state (GeCl₄ → GeCl₂* + Cl* + Cl*) at about -4.9 eV in r²SCAN+rVV10, below the bound molecule and every product on the surface that is given. No path to it is given, so the molecule may be held more firmly than these values and rates suggest."]}}, "Si₂N₂O": {"cell": "1.18 nm², 115 atoms before the gas, 1×1 k-points and 540 eV", "doubts": ["Some of these results are doubtful; see the notes after them."], "whole_molecule": {"held_by": "1 bond between its Ge and the face's O and 4 hydrogen bonds between its Cl and the face's H", "shortest_distances_Å": {"its Ge to the face's O": 1.76, "its Cl to the face's H": 2.22}, "its_most_stretched_bond": "Ge–Cl, by 15%", "bader_charge_of_the_bound_molecule_e": -0.21, "binding_energy_eV": {"r²SCAN+rVV10": -0.75, "rev-vdW-DF2": -0.63, "optB88-vdW": -0.81, "HSE06-D3(BJ)": -0.83, "ωB97M-V": -0.68, "spread": "0.20 eV (27%)"}, "vibrations": "calculated", "desorption": {"log10_prefactor_per_second_at_500_C": 12.7, "log10_rate_constant_per_second": {"r²SCAN+rVV10": [7.4, 8.1, 8.6], "rev-vdW-DF2": [8.0, 8.6, 9.1], "optB88-vdW": [7.8, 8.4, 8.9], "HSE06-D3(BJ)": [6.9, 7.6, 8.2], "ωB97M-V": [6.9, 7.7, 8.2], "spread": [1.1, 1.0, 0.9]}}}, "fastest_reaction_by_r²SCAN+rVV10_at_500_C": {"equation": "N–H* + GeCl₄ → N–GeCl₃* + HCl", "sort": "exchange of its Cl with the face's N–H", "lengths_at_its_top_Å": {"N–H, parting": 1.05, "Ge–Cl, parting": 3.01, "Ge–N, forming": 1.92}, "barrier_eV": {"r²SCAN+rVV10": 0.71, "rev-vdW-DF2": 0.69, "optB88-vdW": 0.71, "HSE06-D3(BJ)": 0.71, "ωB97M-V": 0.74, "spread": "0.05 eV (7%)"}, "top_eV": {"r²SCAN+rVV10": -0.03, "rev-vdW-DF2": 0.06, "optB88-vdW": -0.1, "HSE06-D3(BJ)": -0.12, "ωB97M-V": 0.06, "spread": "0.18 eV"}, "reaction_energy_with_the_by_product_in_the_gas_eV": {"r²SCAN+rVV10": 0.04, "rev-vdW-DF2": 0.11, "optB88-vdW": -0.01, "HSE06-D3(BJ)": -0.08, "ωB97M-V": -0.03, "spread": "0.19 eV"}, "desorption_barrier_of_the_by_product_eV": {"r²SCAN+rVV10": 0.42, "rev-vdW-DF2": 0.39, "optB88-vdW": 0.44, "HSE06-D3(BJ)": 0.43, "ωB97M-V": 0.37, "spread": "0.07 eV (17%)"}, "vibrations": "calculated", "log10_prefactor_per_second_at_500_C": 12.7}, "log10_rate_of_the_fastest_reaction_per_site_per_second": {"r²SCAN+rVV10": [-1.1, -1.1, -1.0], "rev-vdW-DF2": [-1.7, -1.6, -1.5], "optB88-vdW": [-0.6, -0.6, -0.6], "HSE06-D3(BJ)": [-0.4, -0.5, -0.5], "ωB97M-V": [-1.8, -1.7, -1.5], "spread": [1.4, 1.2, 1.0]}, "other_reactions": [{"equation": "O–H* + GeCl₄ → O–GeCl₃* + HCl", "r²SCAN+rVV10": {"earlier_saddle_on_the_way_to_the_bound_molecule_eV": 0.05, "top_eV": -0.24, "reaction_energy_with_the_by_product_in_the_gas_eV": -0.11}, "notes_on_the_results": {"doubts": ["The bound molecule, or a like form of it, lies on its path, past a saddle at +0.05 eV in r²SCAN+rVV10. That saddle counts in the rate from the gas and in desorption, though another way in might be lower. The top that is given is the highest after it, and its vibrations are estimated.", "At its path's end the HCl has given its proton to another atom, so its desorption energy includes its forming again."]}}], "notes_on_the_results": {"doubts": ["One of the face's protons moved to, or well towards, another atom under the bound molecule. The binding includes that, and no barrier to it was searched for."]}}}, "comparison": {"about": "These are calculated steps on ideal slabs, and no forecast of whether or where a film grows, even where the methods agree. A rule that we built on such steps called 22 of 50 published cases of selective deposition rightly (44%), where always saying “no selectivity” gets 25. What follows comes from the same states as the rates above. The precursor's uptake is how often an empty site gains it for at least a second. Where the bound molecule stays that long, every collision is assumed to count, less any that a calculated saddle before that state turns back. Otherwise it's the collisions times the chance of its likeliest reaction that leaves its central atom there. It has a range where a product can fall back or carry that atom off, or where the whole molecule, if it ignored its neighbours, would fill most sites but leaves within a second, as the further step that uses that state up takes a second or no time. Where r²SCAN+rVV10 has a by-product leave within that second, its calculated exit is the further step, and gives no range.", "log10_of_the_precursor's_uptake_on_bare Si_over_that_on_Si₂N₂O": {"r²SCAN+rVV10": [3.8, 3.5, 3.3], "rev-vdW-DF2": [4.5, 4.1, 3.8], "optB88-vdW": [4.0, 3.8, 3.5], "HSE06-D3(BJ)": [4.1, 3.9, 3.6], "spread": [0.7, 0.6, 0.5]}, "at_500_C": "By r²SCAN+rVV10, on bare Si the precursor is taken up by reacting (GeCl₄ → GeCl₃* + Cl*), at about 10^2 s⁻¹. On bare Si that reaction may have an easier way than the one that is given, so the rate may be too low. On bare Si a reaction whose path wasn't found could be faster. On Si₂N₂O the precursor is taken up by reacting (N–H* + GeCl₄ → N–GeCl₃* + HCl), at about 10^-1 s⁻¹. Its calculated uptake is at least tenfold faster on bare Si by all 4 methods."}, "run_times": {"about": "Measured hours of all the calculations that this pair draws on, most of which other records share. A card is a GPU.", "programs": ["dft", "dft", "PET-MAD-S 1.6.0", "simple-dftd3 1.7"], "r²SCAN+rVV10": {"core_hours": 130.19}, "rev-vdW-DF2": {"core_hours": 7.78}, "optB88-vdW": {"core_hours": 5.21}, "HSE06-D3(BJ)": {"core_hours": 23.78}, "ωB97M-V": {"core_hours": 60.17, "card_hours": 0.01}, "searches, and other runs": {"core_hours": 55.83, "card_hours": 0.09}}}